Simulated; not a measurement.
{"formula": "GeS", "space_group": "P3m1", "property": "orbital make-up of the electronic states", "method": {"name": "r²SCAN+rVV10, with Löwdin's projections of the states", "program": "our DFT code", "known_error": "In our tests on 61 crystals, our DFT code and VASP agreed within 0.05 eV on a centre and 1 point on a share nine times in ten, but another choice of orbitals often changes a share by 10 to 60% of itself, and typically moves a centre by 0.1 eV, or by 0.3 for an early metal's d and 0.7 for a metal's p."}, "notes": ["Our DFT code projects the states on free atoms' orbitals, made orthogonal by Löwdin's method, and our own script averages over energy, so counts and shares are approximate.", "A shell's centre is the mean energy of the middle 80% of its filled states, over all its element's atoms, and its marks are the means around their 10% and 90% points. Its count includes its share of the bonds, so a formally empty shell has one too.", "Energies are from the valence-band top, and states are counted down to −17 eV. A shell may have gaps between its marks, so its centre is a mean and needn't be a level. Weight in a distant band can pull a mark far out, and the centre too.", "The shares of the highest filled and the lowest empty state are means over any states that are degenerate with them. Those within 0.3 eV can differ, since a flatter band nearby can outweigh that state.", "The rest of the states lies in shells that aren't named, such as most elements' outer s, or in no orbital, as between the atoms."], "caution": "The crystal's structure or ground state is in some doubt; see the notes after the results.", "values": {"filled_shells": {"Ge 4s": {"electrons_per_atom": 1.8, "centre_eV": -7.09, "lower_mark_eV": -12.4, "upper_mark_eV": -1.6}, "Ge 4p": {"electrons_per_atom": 2.0, "centre_eV": null, "lower_mark_eV": null, "upper_mark_eV": -1.6}, "S 3p": {"electrons_per_atom": 4.4, "centre_eV": -3.92, "lower_mark_eV": -7.9, "upper_mark_eV": -1.6}}, "shares_within_0.3_eV_of_the_valence_band_top_percent": {"S 3p": 60, "Ge 4s": 23, "Ge 4p": 15, "the rest": 3}, "shares_within_0.3_eV_of_the_conduction_band_bottom_percent": {"Ge 4p": 60, "S 3p": 25, "Ge 4s": 4, "the rest": 11}, "shares_of_the_highest_filled_state_percent": {"S 3p": 63, "Ge 4s": 26, "Ge 4p": 8, "the rest": 2}, "shares_of_the_lowest_empty_state_percent": {"Ge 4p": 62, "S 3p": 31, "the rest": 7}}, "structure": {"cell": {"a": 3.469, "c": 4.555}, "sites": [["Ge", "1a", 0, 0, 0], ["S", "1b", "1/3", "2/3", 0.2957]], "relaxed_in": "r²SCAN+rVV10", "starting_structure": "a calculated one from the Alexandria database"}, "ground_state": {"method": "r²SCAN+rVV10", "program": "our DFT code", "energy_above_hull_meV_per_atom": 86, "magnetic_order": "none"}, "notes_on_the_results": {"notes": ["Part of Ge 4p lies far down, among the s bands, which pull its lower mark down to −13.5 eV, and can pull its centre too, which comes out at −4.62 eV, so neither is given as a value.", "The remaining notes are on the crystal's structure and ground state.", "Another structure of this formula, a measured one (COD 2107064) in space group Pnma, lies 66 meV per atom below the crystal.", "At its size, the gap in r²SCAN+rVV10 is typically 20 to 40% too narrow, by our tests, and can be under half the real one."]}, "run_times": {"this_property": ["Our DFT code, r²SCAN+rVV10 single point with density of states (2 atoms, 700 k-points, 3,888-point k-mesh for the density of states): 7 s on 4 vCPUs (AMD EPYC)."]}}